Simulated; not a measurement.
{"step": "C2H2* → CHC* + H*", "face": "Cu(111)", "about": "Part of a network of reactions for the thermal atomic layer deposition of Cu on itself. The slab was cut from the crystal at rev-vdW-DF2's lattice (a = 3.608 Å), and is 6.2 Å thick, with its lowest 50% of atoms held. In rev-vdW-DF2's tests of this slab with Cl, CO and an adatom, a finer k-mesh than the energies' moved an energy of adsorption by up to 0.02 eV (1.4%), a wider cell (where the site was the same) by 0.03 eV (2.2%), and more held layers by 0.04 eV (3.0%), where the percentages are of those energies' mean size.", "method": "Plane-wave PAW DFT in our DFT code. rev-vdW-DF2 made the structures and vibrations, from starts that learned potentials proposed, and r²SCAN+rVV10, optB88-vdW and RPBE are single points on those structures. optB88-vdW is close kin to rev-vdW-DF2, so their agreement shows little, and RPBE has no dispersion, so it binds large fragments too weakly. A star marks what is adsorbed. Each fragment is alone in its cell on a clean face, where a film that grows is crowded and rough. Energies are electronic, with no zero-point energy unless they say so. The slab is Cu64, with its lowest 32 atoms held, in a cell of 0.90 nm² by 22.5 Å, with a dipole correction. Its k-mesh is 2×2 shifted for structures and 4×4 shifted for energies, which are extrapolated from a Gaussian smearing of 0.2 eV. Each energy had a search for lower electronic states. rev-vdW-DF2's also tested for a magnet, and the other methods have spin only where it found one. Wavenumbers are with the slab held still, so by the reduced mass the stretch of a bond to one of its atoms is too low, by up to about half where that atom is much the lighter. Reactants and products are each at their lowest found, and apart, from runs that aren't among those timed here. Free molecules and solids were relaxed in rev-vdW-DF2 too, in cells and meshes of their own, and each method has one cutoff for them and the slab. Atoms count as bonded within 1.22 times the sum of their covalent radii plus 0.1 Å, and hollows of different stacking aren't told apart.", "search": "The learned potential PET-MAD began 18 scans and 40 guesses with the bonds half made, and refined the lowest, which it also tried at 24 other places. Another learned potential climbed from 32 copies of the lowest tops. DFT tried 4 of the lowest paths, and a lower one may exist. Moves between sites and conformers are taken to be faster than the step. One calculator jumped between all these structures, which is the likely cause of any warning on its trajectory's energy.", "known_errors": ["Against 15 barriers of small molecules on Ru, Rh, Ir and NiAl, derived from measurements (three are those of functionals that match molecular beams, one of them RPBE), the mean absolute error was 0.41 eV (46% of the mean size) in rev-vdW-DF2, 0.50 (55%) in r²SCAN+rVV10, 0.35 (39%) in optB88-vdW and 0.16 (18%) in RPBE. On average rev-vdW-DF2 put the 7 from the gas 0.56 eV (77%) too low, the 5 splittings on the surface 0.29 eV (31%) too low and the 3 recombinations 0.28 eV (22%) too high. In rev-vdW-DF2, 29 differences between them of over 0.2 eV (0.87 on average) were 58% off, and 86% had the right sign. So rev-vdW-DF2 missed our pass mark (0.2 eV and 25%, with differences under 50% off and 85% right in sign). RPBE met it. Trends between faces are barely tested. No measured case had a halogen, a precursor or a large ligand, or was on Mo or a silicide.", "A random 162 steps were searched again on PET-MAD alone, about three times as hard and from another seed. In rev-vdW-DF2 its top was over 0.1 eV lower (about 14% of a typical barrier) in 24, and that much higher in 11. Only 10 of the lower ones were converged saddles that lead to the products, and those were at most 0.5 eV lower.", "As a test of the program alone, VASP made r²SCAN+rVV10 single points on the same structures for 1099 steps of smaller fragments without spin. Its barriers differed from our DFT code's by a mean 0.004 eV (0.6% of their mean size), and by at most 0.03."], "outcome": "The top is a saddle that was converged on DFT's forces, with a negative curvature along its mode. DFT relaxations from its two sides gave the structures before and after it. Those could stop at 0.05 eV/Å, so either may be a shelf and no true minimum.", "top_above_the_reactants_eV": {"rev-vdW-DF2": 1.68, "r²SCAN+rVV10": 1.7, "optB88-vdW": 1.73, "RPBE": 1.75, "range": "0.07 eV, 4% of their mean size (0.05 eV without RPBE)"}, "top_above_the_free_molecule_eV": {"rev-vdW-DF2": 0.21, "r²SCAN+rVV10": -0.21, "optB88-vdW": 0.4, "RPBE": 0.99, "range": "1.20 eV, 265% of their mean size (0.61 eV without RPBE)", "signs": "differ"}, "reaction_energy_eV": {"rev-vdW-DF2": 0.64, "r²SCAN+rVV10": 0.53, "optB88-vdW": 0.65, "RPBE": 0.69, "range": "0.16 eV, 25% of their mean size (0.12 eV without RPBE)", "signs": "agree"}, "rates": {"about": "By transition-state theory, at kT/h over the highest in free energy of the top and the two sides, with no tunnelling, diffusion or count of equivalent paths. Where two fragments meet, a constant is per site, and is to be multiplied by both coverages. The adsorbate's atoms vibrate harmonically on a rigid slab, with imaginary modes and those under 50 cm⁻¹ raised to that, which understates the entropy of what is loosely bound.", "°C": [200, 300, 400], "forward": {"rev-vdW-DF2_zero_point_change_to_the_top_eV": -0.2, "rev-vdW-DF2_prefactor_over_the_top_at_300_°C_per_s": "2.1e+13", "log10_rate_constant_per_s": {"rev-vdW-DF2": [-2.6, 0.3, 2.3], "r²SCAN+rVV10": [-2.7, 0.2, 2.2], "optB88-vdW": [-3.1, -0.1, 1.9], "RPBE": [-3.3, -0.3, 1.8], "range": [0.7, 0.6, 0.5], "range_without_RPBE": [0.5, 0.4, 0.4]}}, "backward": {"rev-vdW-DF2_zero_point_change_to_the_top_eV": -0.07, "rev-vdW-DF2_prefactor_over_the_top_at_300_°C_per_s": "1.2e+13", "log10_rate_constant_per_s": {"rev-vdW-DF2": [2.6, 4.5, 5.8], "r²SCAN+rVV10": [1.3, 3.4, 4.9], "optB88-vdW": [2.2, 4.1, 5.5], "RPBE": [2.5, 4.4, 5.7], "range": [1.3, 1.1, 0.9], "range_without_RPBE": [1.3, 1.1, 0.9]}}, "from_the_gas": {"about": "Of an ideal gas that is trapped at every collision, and then either leaves or takes this step, on 15 sites a nm².", "collisions_per_site_and_s_at_10_Pa": [16000.0, 14000.0, 13000.0], "log10_chance_per_collision": {"rev-vdW-DF2": [-4.1, -3.9, -3.7], "r²SCAN+rVV10": [-0.2, -0.4, -0.7], "optB88-vdW": [-6.1, -5.5, -5.1], "RPBE": [-12.4, -10.8, -9.5], "range": [12.2, 10.4, 8.8], "range_without_RPBE": [5.9, 5.1, 4.4]}}}, "in_rev-vdW-DF2": {"apart": {"C2H2*": "C to 3 Cu (×2)", "CHC*": "C to 3 Cu (×2)", "H*": "H to 3 Cu"}, "along_the_path": {"before": {"eV_against_the_top_on_the_structures_mesh": -1.63, "parting_C1–H2_Å": 1.1, "bonded": "C to 3 Cu (×2)"}, "top": {"eV_against_the_top_on_the_structures_mesh": 0.0, "parting_C1–H2_Å": 1.59, "bonded": "C to 3 Cu (×2); H to 1 Cu"}, "after": {"eV_against_the_top_on_the_structures_mesh": -0.86, "parting_C1–H2_Å": 2.84, "bonded": "C to 3 Cu (×2); H to 3 Cu"}}, "at_the_top": {"bonds_to_the_slab_Å": {"C1–Cu(s)": [1.91, 2.01, 2.08], "H2–Cu(s)": [1.68], "C3–Cu(s)": [2.13, 2.19, 2.28]}, "own_bonds_Å": {"C1–C3": 1.32, "C3–H4": 1.09}, "bader_charge_e": -0.7, "bader_charges_e": {"C1": -0.46, "H2": -0.04, "C3": -0.32, "H4": 0.12}, "work_function_eV": {"clean": 5.02, "with_it": 4.68}, "d_band_centre_of_the_bonded_atoms_when_clean_eV": -2.44, "largest_move_of_a_slab_atom_Å": 0.18, "wavenumbers_cm-1": "1138i 178 240 319 332 371 497 640 813 1196 1458 3091", "structure_Å": "C1 0.00 0.00 1.28; H2 -0.48 -1.52 1.29; C3 1.18 0.51 1.61; H4 1.74 0.55 2.54; Cu(s) -1.36 -0.69 0.12; Cu(s) -0.09 1.60 0.07; Cu(s) 1.38 -0.79 -0.07; Cu(s) 2.46 1.50 0.13"}}, "notes": ["No barrier was sought between the gas and its adsorbed state."], "run_times": ["a search for a fragment's poses with the learned potential PET-MAD (68 atoms): 121 s on 16 vCPUs (AMD EPYC).", "a search for a step's saddles with the learned potential PET-MAD (68 atoms): 583 s on 16 vCPUs (AMD EPYC).", "rev-vdW-DF2 search for a saddle and its ends in our DFT code, with the learned potential PET-MAD choosing the steps, 2 runs (68 atoms): 486 to 1,570 s each on 16 vCPUs (Intel Xeon).", "rev-vdW-DF2 relaxation of a slab in our DFT code (64 atoms): 33 s on 16 vCPUs (AMD EPYC).", "rev-vdW-DF2 single point on a slab in our DFT code, with a search for lower electronic states, 3 runs (64 to 68 atoms): 61 to 761 s each on 16 vCPUs (AMD EPYC, Intel Xeon).", "r²SCAN+rVV10 single point on a slab in our DFT code, with a search for lower electronic states, 2 runs (64 to 68 atoms): 156 to 254 s each on 16 vCPUs (AMD EPYC, Intel Xeon).", "optB88-vdW single point on a slab in our DFT code, with a search for lower electronic states, 2 runs (64 to 68 atoms): 51 to 130 s each on 16 vCPUs (AMD EPYC, Intel Xeon).", "RPBE single point on a slab in our DFT code, with a search for lower electronic states, 2 runs (64 to 68 atoms): 42 to 50 s each on 16 vCPUs (AMD EPYC).", "searches for saddles and their ends with a learned potential, and not DFT (68 atoms): 16 s on one shared H100.", "rev-vdW-DF2 force constants of an adsorbate by finite differences in our DFT code (68 atoms): 840 s on 16 vCPUs (Intel Xeon)."]}